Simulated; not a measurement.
{"property": "binding of a point defect to a dislocation", "host": "InP", "host_structure": "zinc-blende", "dislocation": "90° Shockley partial", "burgers_vector": "1/6⟨112⟩, 2.41 Å long", "line": "⟨110⟩", "glide_plane": "{111}", "core": "In core", "form": "glide set, with the double-period reconstruction", "defect": "C in place of P", "series": ["Substitutes for P, and its vacancy, at the 90° Shockley partial (In core; double period) in InP, by defect", "C in place of P at the dislocations of InP, by dislocation"], "definition": "The defect's energy in the perfect crystal less that at its best place found at the core, each over the same cell without it, so that a positive value means attraction. The defect is defined by the atoms added and removed, and may take any shape. The main value has the Fermi level 64% of the way up each method's own gap, which is about as near to the middle as the clean cores stay neutral in HSE06, and on each side the charge that HSE06 makes stable there, among those found. The cores' own bands keep their filling.", "cell": "A periodic cell of 576 atoms, 16.7 Å long along the line, has two straight dislocations of opposite sign, joined by a ribbon of intrinsic stacking fault. Each lies 20 Å from the nearest other, and the cell was strained to cancel its mean stress, except along the line. The two cores are chemically unlike, and can carry opposite charges, which shifts each one's electrostatic potential. One dislocation takes the defect.", "method": "Plane-wave PAW DFT in our DFT code, at 0 K, with no vibrations or spin–orbit coupling. Every run has a cutoff of 330 eV (the middle of its fade, and below the program's default for many elements) and Gaussian smearing of 0.01 eV. r²SCAN relaxed the structures, at its own lattice. The values in HSE06 and a dielectric-dependent r²SCAN hybrid (10.3% exact exchange, which is 1/ε∞ in r²SCAN) are single points on those. Each supercell's energy follows our DFT code's search for lower electronic states, magnetic ones included. The reference is a perfect supercell of 576 atoms with the same length along the line. Forces are under 0.02 eV/Å, at the k-point (¼, ¼, ¼). Charged cells have Kumagai and Oba's correction, with r²SCAN's static permittivity (a mean of 12.7), and the two cells are aligned by the potential at the atoms farthest from the cores. A charge counts only where our own test finds its carriers bound to the defect, and not spread through the cell or along a core. A carrier that only a hybrid's own relaxation would trap is missed.", "search": "At the core the learned potential PET-MAD made 66 relaxations, from unlike sites and from random leaps. At each charge of the main search another learned potential relaxed 46 starts. DFT relaxed 31 structures: the lowest of those and some sites picked for their strain or bonding, and at other charges its own lowest and some with a bond opened, and some for their likeness to the crystal's best. The perfect crystal was searched likewise, with 3 in DFT.", "known_errors": "This kind of calculation missed its small check against measurements. In Si, r²SCAN binds neutral O 44% and neutral B 90% more strongly than measured, and neutral Au 53% more weakly, though measurements average over sites. A weaker check of sites, mostly against images of nitride alloys, passed with 9 of 10: in eight cases in GaN, AlN and diamond (four from one experiment) r²SCAN puts the solute on the observed side of the core, as its size alone would, and in GaN it picks the dislocation that gathers more Al, but not the one that gathers more Mg. Binding energies in other hosts, and the charge levels, are unchecked. In 15 repeats, a cell with 1.8 times the atoms changed r²SCAN's binding by 0.025 eV (3%) on average, and by up to 0.08 eV (20%) for a charged dopant in GaAs. In 5, a longer line changed it by 0.016 eV (1%) on average. In 29 random cases, two searches from different seeds, one twice as wide and neither with exchanges of atoms, gave main values within 0.05 eV in 25. For a vacancy and an interstitial in SiC they differed by 0.6 and 0.7 eV (19 and 66%). In 6 cases the energy at some charge differed by over 0.1 eV, so the other charges and the levels are less sure. On 67 bindings in 14 semiconductors, r²SCAN in VASP differed by 0.024 eV (2%) on average, and at most by 0.18 eV (43%), for Cu in InP. That leaves out five in which VASP ended in another spin state, and those in which it gave no value. In 58 tests of r²SCAN, PBEsol and RPBE on small cells, these settings gave forces within 0.5% of those at 600 eV with the default cores.", "doubts": ["A charged defect's binding here includes the electrostatic potential of a charged line, which depends on the distance to the other core, and in a real crystal on its screening."], "charge": {"at_the_core": 1, "in_the_perfect_crystal": -1}, "binding_energy_eV": {"r²SCAN": 0.39, "HSE06": 0.57, "dielectric-dependent r²SCAN hybrid": 0.35}, "agreement": "All find attraction. They span 0.22 eV, or 50% of their mean size.", "by_charge": {"+3": {"r²SCAN at the core": "4 In at 2.15–2.22 Å, 0.0 μB, but not stable while the clean core is neutral, so the core itself may hold these carriers", "r²SCAN in the perfect crystal": "not calculated"}, "+2": {"r²SCAN at the core": "4 In at 2.15–2.23 Å, 1.0 μB, but not stable while the clean core is neutral, so the core itself may hold these carriers", "r²SCAN in the perfect crystal": "not calculated"}, "+1": {"r²SCAN at the core": "4 In at 2.15–2.23 Å, 0.0 μB", "r²SCAN in the perfect crystal": "leaves holes in a band"}, "0": {"r²SCAN at the core": "4 In at 2.20–2.21 Å, 1.0 μB", "r²SCAN in the perfect crystal": "leaves holes in a band"}, "−1": {"r²SCAN at the core": "4 In at 2.22–2.25 Å, 0.0 μB", "r²SCAN in the perfect crystal": "4 In at 2.22 Å, 0.0 μB", "binding_eV": {"r²SCAN": -0.14, "HSE06": -0.15}}}, "charge_levels": {"about": "Transitions between the charges that count, in eV above the perfect crystal's valence edge, so with no shallow, hydrogen-like ones. HSE06 has only the charges that r²SCAN makes stable in or near its gap, at the core or in the crystal. The core's are given only within the window in which the clean core stays neutral, as judged by the clean array's bands and by opening a bond to trap two carriers.", "r²SCAN": {"crystal's_gap": 1.03, "in_the_perfect_crystal": "none found", "window": [0.54, 1.03], "at_the_core": {"+1/−1": 0.92}, "binding_eV_with_the_Fermi_level_at_the_window's_ends": [0.63, -0.14]}, "HSE06": {"crystal's_gap": 1.36, "in_the_perfect_crystal": "none found", "window": [0.82, 1.35], "at_the_core": {"+1/−1": 1.23}, "binding_eV_with_the_Fermi_level_at_the_window's_ends": [0.66, -0.15]}}, "by_place": {"about": "r²SCAN's binding at each unlike place that it relaxed, with the charge −1 there and in the perfect crystal. It leaves out 1 where the defect didn't hold that charge or the other dislocation changed, which may be lower.", "columns": ["x from the core's middle (Å)", "y", "the clean site's volume (% over the crystal's)", "nearest atoms", "binding (eV)"], "rows": [[-11.2, -10.3, 0.1, "4 In at 2.22 Å", 0.02, "between the dislocations"], [4.7, -3.4, 0.5, "4 In at 2.22–2.25 Å", -0.14], [3.2, 3.5, -2.7, "4 In at 2.17–2.23 Å", -0.16], [-3.8, 3.5, -1.9, "4 In at 2.18–2.23 Å", -0.17], [4.1, 0.0, -2.6, "4 In at 2.18–2.23 Å", -0.21], [-4.7, 0.0, -2.9, "4 In at 2.18–2.24 Å", -0.22], [-3.8, 3.4, -0.6, "4 In at 2.20–2.24 Å", -0.23], [-0.4, 3.5, -1.1, "4 In at 2.19–2.23 Å", -0.27], [0.6, 0.0, 0.6, "4 In at 2.21–2.26 Å", -0.41], [-2.7, -3.3, 7.4, "4 In at 2.26–2.31 Å", -0.63]]}, "structures_in_r²SCAN": {"about": "Of the main states. Atoms are given in Å from the guest, with z along the line, and at the core y normal to {111}. The crystal's nearest neighbours are 2.56 Å apart. A Löwdin charge depends on its basis, and suits only a comparison of the two places.", "clean_core": {"period_ang": 8.35, "in_8.35_ang_of_line": {"rings_of_3_4_5_or_7_atoms": {"5": 4, "7": 8}, "atoms_without_their_four_usual_neighbours": {"In bonded to 1 In and 3 P": 4}}, "shortest_and_longest_bonds_ang": {"In–P": [2.5, 2.69], "In–In": [2.79, 2.79]}, "least_and_greatest_bond_angle_deg": [94, 139]}, "at_the_core": {"ang_from_the_core's_middle": 5.2, "side": "the extra half-plane's (compressed)", "clean_site's_Voronoi_volume_percent_over_the_crystal's": -1.9, "clean_site's_neighbours": {"In": 4}, "electron's_potential_energy_at_the_clean_site_over_the_far_atoms'_eV": 0.51, "nearest_atoms": "4 In at 2.15–2.23 Å", "ang_off_its_site": 0.06, "host_atoms_that_moved_over_0.3_bonds": 0, "Lowdin_charge_e": -0.85, "moment_added_to_the_cell_muB": 0.0, "charge_correction_eV": 0.06, "atoms": ["C 0.00 0.00 0.00", "In -0.10 -2.14 0.00", "In 2.10 0.67 -0.05", "In -1.00 0.69 1.86", "In -1.01 0.68 -1.87", "P 2.32 3.24 0.00", "P -3.44 -0.15 -2.05", "P -3.43 -0.14 2.07", "P -1.22 3.24 -2.06", "P 3.47 0.00 2.05", "P -1.22 3.25 2.09", "P 3.46 -0.07 -2.10", "P 0.00 -0.14 -4.11", "P 0.01 -0.09 4.12", "P -0.75 -3.53 -2.00", "P -0.72 -3.51 2.06"]}, "in_the_perfect_crystal": {"nearest_atoms": "4 In at 2.22 Å", "ang_off_its_site": 0.0, "host_atoms_that_moved_over_0.3_bonds": 0, "Lowdin_charge_e": -0.84, "moment_added_to_the_cell_muB": 0.0, "charge_correction_eV": 0.05, "atoms": ["C 0.00 0.00 0.00", "In 2.09 0.74 0.00", "In 0.00 -2.22 0.00", "In -1.04 0.74 -1.82", "In -1.05 0.74 1.82", "P 1.18 -3.35 2.04", "P -2.35 -3.35 0.00", "P -3.54 0.01 -2.06", "P 1.18 -3.35 -2.04", "P -3.54 0.01 2.06", "P 3.55 0.01 2.04", "P 2.38 3.33 0.00", "P -1.19 3.33 2.06", "P 3.55 0.01 -2.04", "P -1.19 3.33 -2.06", "P -0.02 0.01 4.10", "P -0.02 0.01 -4.11"]}}, "run_times": ["r²SCAN relaxation of the host alone in the dipole's cell, with a search for lower electronic states, in our DFT code (576 atoms): 53 s on one H100.", "a search of a defect's sites and shapes, with the learned potential PET-MAD, 2 runs (576 atoms): 222 to 333 s each on 16 vCPUs (AMD EPYC).", "r²SCAN relaxation of the defect in the dipole's cell, with a search for lower electronic states, in our DFT code, 31 runs (576 atoms): 51 to 170 s each on one H100.", "relaxations with a learned potential, and not DFT, 8 runs (576 atoms): 2 to 8 s each on one shared H100.", "r²SCAN relaxation of the host after the guest has left, in the dipole's cell, with a search for lower electronic states, in our DFT code (576 atoms): 73 s on one H100.", "HSE06 single point of the defect in the dipole's cell, with a search for lower electronic states, in our DFT code, 3 runs (576 atoms): 121 to 126 s each on one H100.", "HSE06 single point of the host alone in the dipole's cell, with a search for lower electronic states, in our DFT code (576 atoms): 114 s on one H100.", "r²SCAN relaxation of carriers that the clean core traps, in the dipole's cell, with a search for lower electronic states, in our DFT code (576 atoms): 54 s on one H100.", "HSE06 single point of carriers that the clean core traps, in the dipole's cell, with a search for lower electronic states, in our DFT code (576 atoms): 113 s on one H200.", "r²SCAN relaxation of carriers that the clean core traps, in the dipole's cell, with a search for lower electronic states, in our DFT code (576 atoms): 85 s on one H200.", "dielectric-dependent r²SCAN hybrid single point of the defect in the dipole's cell, with a search for lower electronic states, in our DFT code (576 atoms): 156 s on one H100.", "dielectric-dependent r²SCAN hybrid single point of the host alone in the dipole's cell, with a search for lower electronic states, in our DFT code (576 atoms): 139 s on one H200.", "r²SCAN relaxation of the host alone in the perfect supercell, with a search for lower electronic states, in our DFT code (576 atoms): 46 s on one H100.", "r²SCAN relaxation of the defect in the perfect supercell, with a search for lower electronic states, in our DFT code, 3 runs (576 atoms): 51 to 104 s each on one H100.", "HSE06 single point of the defect in the perfect supercell, with a search for lower electronic states, in our DFT code (576 atoms): 135 s on one H100.", "HSE06 single point of the host alone in the perfect supercell, with a search for lower electronic states, in our DFT code (576 atoms): 111 s on one H200.", "dielectric-dependent r²SCAN hybrid single point of the defect in the perfect supercell, with a search for lower electronic states, in our DFT code (576 atoms): 164 s on one H100.", "dielectric-dependent r²SCAN hybrid single point of the host alone in the perfect supercell, with a search for lower electronic states, in our DFT code (576 atoms): 148 s on one H200."]}